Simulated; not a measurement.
{"formula": "ZrCuSiAs", "space_group": "P4/nmm", "property": "surface energy and work function", "of": {"face": "(0 0 1)", "terminations": ["2 Cu, with As at 1.70 Å beneath it as cut", "As, with Zr at 1.00 Å beneath it as cut"]}, "method": {"name": "r²SCAN on a slab", "program": "dft", "known_error": "In our r²SCAN tests, work functions were 0.2 eV too low on average and up to 0.7 (37 faces of 16 crystals), and five elements' mean surface energies within 21% of measurement; compounds' are untested."}, "notes": ["The surface stress is rough: in our test on one face of a metal, it went from 0.8 to 1.9 N/m with the mesh and the thickness.", "The cut breaks 30.0 Cu–As (2.50 Å) and 30.0 Zr–Cu (3.26 Å) bonds per nm², for the two new faces together.", "The slab's two sides differ, so its energy and stress are their means, and any pair of numbers is in the order of the terminations.", "The slab is bare and stoichiometric. A learned potential (PET-OMat) chose its cut and starting positions, from which r²SCAN relaxed it, with its middle held. A reconstruction may have been missed, and no other thickness was tried."], "structure": {"origin_choice": 2, "cell": {"a": 3.65, "c": 9.707}, "sites": [["Zr", "2c", 0.25, 0.25, 0.2785], ["Cu", "2a", 0.75, 0.25, 0], ["Si", "2b", 0.75, 0.25, 0.5], ["As", "2c", 0.25, 0.25, 0.8245]], "relaxed_in": "r²SCAN", "starting_structure": "a calculated one from the Materials Project", "slab": {"atoms": 16, "thickness_A": 19.4, "surface_cell": {"a": 3.65, "b": 3.65, "gamma": 90.0}}}, "values": {"mean_surface_energy_J_per_m2": 1.51, "work_function_eV": [4.92, 5.17], "mean_tensile_surface_stress_averaged_over_directions_N_per_m": 1.5, "outer_atoms_move_out_from_slab_middle_A": [{"Cu": -0.14}, {"As": -0.09}]}, "ground_state": {"method": "r²SCAN", "program": "dft", "energy_above_hull_meV_per_atom": 14, "magnetic_order": "none"}, "run_times": {"this_property": ["The learned potential PET-OMat, first guess at the structure, which DFT may not use (8 atoms): 7 s on 4 vCPUs (Intel Xeon).", "The learned potential PET-OMat, screening and relaxations of candidate slabs, 4 runs (at most 112 atoms): from 18 s (1 face) to 2.0 min (12 faces) on 16 vCPUs (AMD EPYC), summing to 4.3 min.", "r²SCAN relaxation in a fixed cell (32 atoms, 30 k-points, cell with vacuum, 5 steps): 4 s on one H100 GPU.", "r²SCAN relaxation in a fixed cell (16 atoms, 100 k-points, cell with vacuum, 4 steps): 43 s on 4 vCPUs (Intel Xeon 6975P-C).", "r²SCAN relaxation in a fixed cell (24 atoms, 40 k-points, cell with vacuum, 5 steps): 37 s on 16 vCPUs (AMD EPYC).", "r²SCAN single point, 5 runs: from 17 s (8 atoms, 1,575 k-points) to 85 s (32 atoms, 75 k-points, cell with vacuum) on 4 vCPUs, summing to 3.9 min.", "r²SCAN single point (24 atoms, 90 k-points, cell with vacuum): 35 s on 16 vCPUs (AMD EPYC).", "Together these used 1.8 vCPU-hours and 4 s of an H100.", "These runs were for 3 cuts of its faces together."]}}